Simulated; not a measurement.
{"material": "amorphous SiO₂/largely crystalline HfO₂ with an oxide layer of 75% Ta and 25% Nb", "family": "dipole layers between amorphous silica and largely crystalline hafnia", "design": {"dopant": "Ta", "codopant": "Nb", "share": 25}, "added_cations_1e14_per_cm2": {"Nb": 1.81, "Ta": 5.44}, "method": "Learned potentials made this structure. NEP89 quenched the two films, and PET-MAD relaxed them, and then, with every mass set to 25 u, melted the middle of the stack at 5000 K, held it at 3200 K for 4.5 ps, cooled it to 1400 K in 9 ps and then to 100 K, and relaxed it. r²SCAN at 500 eV (PAW, Γ point, dipole correction) then relaxed it for up to 12 steps, towards 0.12 eV/Å. Atoms tagged 0 stayed where the potentials put them, and those tagged 2 moved as one body. The undoped stacks' and crystalline oxides' values were calculated beforehand in the DFT code, with the same PAW files. A threshold shift is the vacuum step of a blank, which is the same stack with a layer of HfO₂, less this stack's.", "check_against_measurements": "This method missed its check: for six elements, differences between mean shifts were 0.32 V off, where 0.25 was allowed and predicting no change gives 0.44. That supports a large change's direction, and not its size. The other quantities are unchecked. No measured shift was compared for Nb.", "limits": "There is no silicon channel, gate metal or fixed charge, and the layer was put at the interface by hand. The potentials have no explicit long-range electrostatics. PET-MAD's energies favour large dipoles more than r²SCAN's do, so it probably exaggerates differences between layers. The slab's free faces can set its gap. The melt's height is fixed by an assumed volume for each oxide, which the added thickness mostly repeats.", "note": "This is one small glass. Its step scatters from glass to glass by 0.6 to 1.2 V, depending on the layer, so only the mean of many is a prediction. A state's shares are as the DFT code divides it among the atoms, and another division would give other shares.", "zero_of_the_shifts": "The blank only adds HfO₂ to HfO₂, which should shift nothing, yet its vacuum step lies 0.26 ± 0.05 V from that of the stack with no layer, for an unknown cause. So the zero of these shifts is unsure by about that much, and those from the blank were mostly more negative than the measured ones. This layer's mean shift is negative from the blank and positive from the stack with no layer, so the calculation doesn't show which way it moves a threshold.", "threshold_shift_of_all_cells_V": {"mean": -0.196, "standard_error": 0.076, "cells": 127, "mean_from_the_stack_with_no_layer": 0.067}, "r2SCAN": {"vacuum_step_hafnia_less_silica_eV": -1.395, "slab_gap_eV": 3.34, "highest_filled_state_shares": {"O": 0.95, "Si": 0.01, "Hf": 0.02, "Ta": 0.01, "Nb": 0.01}, "lowest_empty_state_shares": {"O": 0.34, "Si": 0.01, "Hf": 0.01, "Ta": 0.14, "Nb": 0.5}, "threshold_shift_V": -0.434, "largest_force_left_eV_per_angstrom": 0.253, "dopants": {"Nb": {"effective_coordination_number": 4.85, "oxygen_bond_angstrom": 1.916, "share_of_its_oxygens_on_Si": 0.4, "share_of_its_oxygens_on_Hf": 0.2}, "Ta": {"effective_coordination_number": 4.63, "oxygen_bond_angstrom": 1.916, "share_of_its_oxygens_on_Si": 0.24, "share_of_its_oxygens_on_Hf": 0.4}}, "Si_O_Si_bridges": 43, "oxygens_on_one_Si": 10, "O_O_bonds": 0}, "structure_from_the_learned_potentials": {"cell_angstrom": [10.5, 10.5, 30.0], "elements": "O O Si O O Si O O O O Si Si O Si O O Si Si Si O Si O O O Si Si O O O O Si Si O O O O Si O O O O O Si O Si Si O Si O O O O Si O O O O O O O O Si O Si Si Si O O Si O O O O O Hf O O O O O O Hf Hf Hf Hf O Hf Hf O O O O O O O Hf O Hf O O O O O O Hf O Hf Hf O O Hf O Hf O O O O O Hf Hf Hf O O Hf O O O Hf O O O Hf Hf O O Hf O O O O Hf Hf O O O Ta O Ta Nb O O O O O Ta O O Ta Ta O O O O Ta O O O O O O O Nb", "tags": "1001110011011110011100101001010001101000000101000011000101100111111101012112212121111221111122222121122112221122212211111111222211122122121122221111111111111111111111111111", "positions_angstrom": [[0.37, 6.768, 10.268], [4.109, 6.675, 7.484], [1.584, 4.051, 8.007], [8.784, 8.12, 11.557], [6.91, 5.127, 11.532], [0.987, 5.347, 10.738], [2.352, 7.379, 5.73], [8.678, 5.124, 7.624], [3.25, 2.042, 10.145], [8.772, 3.273, 9.696], [1.629, 8.667, 6.451], [7.62, 4.523, 12.892], [0.784, 8.105, 12.444], [1.438, 9.589, 9.23], [6.422, 9.404, 12.351], [1.655, 8.47, 8.077], [7.398, 9.168, 8.54], [0.584, 8.709, 13.936], [7.831, 9.454, 11.549], [3.132, 6.266, 15.758], [3.836, 0.393, 6.309], [2.869, 3.189, 7.539], [2.036, 5.52, 11.941], [0.127, 3.354, 7.843], [3.57, 5.145, 12.156], [7.943, 5.652, 6.26], [7.91, 9.407, 5.44], [0.175, 9.309, 10.171], [6.96, 10.434, 7.62], [4.09, 9.213, 13.278], [5.672, 6.67, 7.904], [6.789, 10.482, 5.999], [5.194, 10.15, 5.759], [1.417, 0.633, 8.623], [5.537, 0.753, 14.293], [5.534, 3.272, 6.665], [10.355, 8.04, 11.127], [0.074, 8.82, 5.963], [6.182, 8.06, 8.599], [6.534, 6.389, 6.572], [7.602, 4.289, 5.388], [2.514, 9.981, 6.057], [3.943, 3.288, 6.309], [2.886, 9.862, 9.988], [9.007, 8.393, 6.166], [5.215, 10.332, 12.939], [3.984, 0.674, 7.914], [2.973, 6.073, 6.478], [8.116, 2.613, 7.291], [3.692, 1.853, 5.555], [10.408, 1.937, 11.537], [1.688, 4.472, 9.58], [9.042, 3.619, 8.138], [3.614, 4.779, 5.655], [7.008, 1.477, 5.355], [4.41, 5.559, 10.849], [8.846, 6.849, 5.613], [3.805, 3.522, 12.35], [8.425, 3.159, 12.382], [8.65, 8.45, 7.764], [5.913, 5.393, 8.872], [2.976, 0.805, 9.166], [8.604, 0.169, 12.215], [9.502, 3.194, 11.137], [4.372, 2.436, 11.239], [5.778, 4.829, 10.387], [10.222, 4.599, 11.356], [5.559, 3.208, 10.43], [7.038, 2.917, 6.124], [7.602, 9.769, 9.99], [1.665, 5.462, 7.229], [4.839, 1.035, 11.897], [0.418, 6.008, 24.639], [9.253, 2.439, 20.924], [10.135, 9.561, 18.934], [8.059, 7.749, 22.63], [5.338, 0.754, 22.825], [8.972, 7.784, 18.94], [8.103, 2.497, 24.585], [3.789, 9.355, 20.935], [0.413, 2.508, 24.644], [4.984, 9.412, 19.384], [2.669, 4.248, 20.532], [10.2, 2.422, 19.108], [5.254, 6.034, 19.275], [0.411, 9.51, 24.645], [6.811, 4.248, 24.212], [10.3, 6.239, 19.064], [1.41, 3.101, 19.66], [6.346, 7.836, 18.781], [9.865, 7.959, 14.645], [6.402, 4.272, 19.015], [8.059, 4.246, 22.627], [8.103, 9.494, 24.591], [5.338, 4.254, 22.822], [1.561, 7.759, 24.216], [0.088, 0.756, 22.828], [5.265, 2.631, 19.318], [2.808, 7.765, 22.629], [10.324, 6.296, 17.099], [7.774, 6.828, 16.113], [8.058, 0.745, 22.632], [5.338, 7.757, 22.824], [6.777, 2.554, 20.794], [7.811, 7.794, 20.574], [0.086, 7.758, 22.829], [4.223, 2.504, 23.111], [6.809, 7.749, 24.215], [9.189, 9.574, 20.883], [9.82, 9.772, 17.016], [1.559, 0.758, 24.219], [8.108, 5.993, 24.585], [9.474, 2.503, 23.114], [3.751, 4.651, 18.759], [5.662, 2.502, 24.639], [2.854, 9.51, 24.59], [2.076, 1.05, 16.006], [3.739, 9.958, 17.881], [7.883, 4.302, 20.512], [2.595, 7.636, 20.521], [8.455, 0.616, 16.668], [6.596, 9.416, 20.796], [5.266, 6.04, 17.2], [7.603, 0.717, 20.597], [2.809, 4.256, 22.626], [2.859, 6.009, 24.58], [2.856, 2.512, 24.588], [9.476, 6.002, 23.113], [3.85, 2.236, 17.93], [9.355, 4.333, 19.044], [3.96, 5.976, 20.997], [9.472, 9.505, 23.117], [6.808, 0.749, 24.216], [6.715, 6.076, 20.709], [5.665, 6.002, 24.636], [4.226, 6.005, 23.108], [9.222, 6.083, 20.952], [0.088, 4.253, 22.828], [8.707, 0.793, 18.865], [1.463, 5.866, 20.222], [1.564, 4.256, 24.214], [4.222, 9.506, 23.115], [5.661, 9.502, 24.643], [2.809, 0.763, 22.633], [5.102, 8.105, 15.454], [3.652, 7.67, 14.389], [6.783, 2.088, 16.638], [0.252, 3.532, 15.745], [5.932, 2.435, 15.09], [8.436, 5.644, 13.661], [8.504, 1.207, 14.736], [3.879, 7.596, 19.044], [1.967, 8.418, 14.725], [0.364, 10.308, 13.773], [2.572, 0.89, 17.673], [5.913, 0.741, 19.241], [4.072, 6.163, 13.323], [3.61, 4.802, 16.744], [6.441, 7.794, 16.768], [1.014, 8.185, 19.401], [9.057, 4.268, 15.85], [0.996, 0.63, 18.864], [4.071, 2.774, 20.882], [9.767, 1.22, 13.282], [10.024, 2.207, 17.061], [0.59, 5.252, 14.759], [1.873, 4.035, 16.773], [7.05, 9.577, 16.782], [4.488, 3.551, 15.617], [0.348, 2.572, 14.177], [6.583, 3.724, 13.905], [9.554, 6.156, 15.292]]}, "structure_after_r2SCAN": {"cell_angstrom": [10.5, 10.5, 30.0], "elements": "O O Si O O Si O O O O Si Si O Si O O Si Si Si O Si O O O Si Si O O O O Si Si O O O O Si O O O O O Si O Si Si O Si O O O O Si O O O O O O O O Si O Si Si Si O O Si O O O O O Hf O O O O O O Hf Hf Hf Hf O Hf Hf O O O O O O O Hf O Hf O O O O O O Hf O Hf Hf O O Hf O Hf O O O O O Hf Hf Hf O O Hf O O O Hf O O O Hf Hf O O Hf O O O O Hf Hf O O O Ta O Ta Nb O O O O O Ta O O Ta Ta O O O O Ta O O O O O O O Nb", "tags": "1001110011011110011100101001010001101000000101000011000101100111111101012112212121111221111122222121122112221122212211111111222211122122121122221111111111111111111111111111", "positions_angstrom": [[0.25, 6.654, 10.312], [4.109, 6.675, 7.484], [1.584, 4.051, 8.007], [8.674, 8.032, 11.494], [6.945, 5.097, 11.499], [0.999, 5.296, 10.771], [2.352, 7.379, 5.73], [8.678, 5.124, 7.624], [3.213, 2.032, 10.128], [8.81, 3.3, 9.71], [1.629, 8.667, 6.451], [7.596, 4.481, 12.877], [0.655, 8.081, 12.451], [1.413, 9.562, 9.249], [6.345, 9.413, 12.315], [1.655, 8.47, 8.077], [7.398, 9.168, 8.54], [0.514, 8.624, 13.968], [7.772, 9.401, 11.548], [3.121, 6.228, 15.745], [3.836, 0.393, 6.309], [2.869, 3.189, 7.539], [2.078, 5.595, 11.924], [0.127, 3.354, 7.843], [3.599, 5.177, 12.158], [7.943, 5.652, 6.26], [7.91, 9.407, 5.44], [0.142, 9.22, 10.156], [6.96, 10.434, 7.62], [4.04, 9.209, 13.305], [5.672, 6.67, 7.904], [6.789, 10.482, 5.999], [5.194, 10.15, 5.759], [1.395, 0.605, 8.638], [5.462, 0.77, 14.27], [5.534, 3.272, 6.665], [10.26, 7.967, 11.118], [0.074, 8.82, 5.963], [6.182, 8.06, 8.599], [6.534, 6.389, 6.572], [7.602, 4.289, 5.388], [2.514, 9.981, 6.057], [3.943, 3.288, 6.309], [2.864, 9.839, 9.998], [9.007, 8.393, 6.166], [5.143, 10.333, 12.927], [3.984, 0.674, 7.914], [2.973, 6.073, 6.478], [8.116, 2.613, 7.291], [3.692, 1.853, 5.555], [10.322, 1.781, 11.542], [1.706, 4.474, 9.578], [9.042, 3.619, 8.138], [3.614, 4.779, 5.655], [7.008, 1.477, 5.355], [4.45, 5.583, 10.861], [8.846, 6.849, 5.613], [3.781, 3.539, 12.322], [8.412, 3.124, 12.378], [8.65, 8.45, 7.764], [5.913, 5.393, 8.872], [2.96, 0.775, 9.165], [8.606, 0.009, 12.32], [9.515, 3.111, 11.159], [4.337, 2.44, 11.216], [5.791, 4.821, 10.38], [10.368, 4.42, 11.466], [5.531, 3.204, 10.413], [7.038, 2.917, 6.124], [7.598, 9.785, 9.992], [1.665, 5.462, 7.229], [4.785, 1.032, 11.875], [0.074, 6.17, 24.744], [9.004, 2.61, 21.052], [9.879, 9.714, 19.064], [7.714, 7.911, 22.736], [4.993, 0.916, 22.931], [8.666, 7.929, 19.015], [7.758, 2.659, 24.69], [3.479, 9.488, 21.054], [0.068, 2.67, 24.75], [4.636, 9.614, 19.482], [2.373, 4.411, 20.576], [9.89, 2.557, 19.224], [4.965, 6.235, 19.351], [0.066, 9.673, 24.751], [6.466, 4.411, 24.317], [10.009, 6.403, 19.152], [1.338, 3.147, 19.369], [6.052, 8.031, 18.863], [9.83, 7.857, 14.705], [6.128, 4.43, 19.161], [7.714, 4.408, 22.732], [7.758, 9.656, 24.696], [4.993, 4.416, 22.927], [1.216, 7.921, 24.322], [-0.257, 0.918, 22.934], [5.053, 2.778, 19.489], [2.464, 7.927, 22.735], [10.138, 6.302, 17.217], [7.655, 6.868, 16.176], [7.714, 0.908, 22.738], [4.993, 7.919, 22.929], [6.529, 2.699, 20.941], [7.495, 7.963, 20.663], [-0.259, 7.92, 22.935], [3.878, 2.666, 23.217], [6.464, 7.911, 24.32], [8.852, 9.718, 20.998], [9.689, 9.919, 17.15], [1.214, 0.921, 24.325], [7.763, 6.155, 24.691], [9.129, 2.665, 23.219], [3.429, 4.925, 18.866], [5.317, 2.664, 24.744], [2.509, 9.672, 24.695], [1.57, 1.646, 16.418], [3.247, 10.511, 18.304], [7.602, 4.487, 20.632], [2.306, 7.777, 20.628], [8.309, 0.728, 16.719], [6.249, 9.572, 20.899], [5.14, 6.104, 17.321], [7.315, 0.834, 20.698], [2.465, 4.419, 22.731], [2.514, 6.171, 24.686], [2.512, 2.674, 24.693], [9.131, 6.165, 23.218], [3.766, 2.647, 17.939], [9.097, 4.485, 19.205], [3.628, 6.123, 21.086], [9.127, 9.668, 23.222], [6.463, 0.911, 24.322], [6.391, 6.258, 20.812], [5.321, 6.164, 24.741], [3.881, 6.168, 23.213], [8.89, 6.256, 21.064], [-0.257, 4.416, 22.933], [8.441, 0.933, 18.975], [1.127, 5.963, 20.352], [1.219, 4.418, 24.32], [3.877, 9.668, 23.22], [5.316, 9.664, 24.748], [2.464, 0.925, 22.738], [4.979, 8.174, 15.59], [3.625, 7.64, 14.421], [6.645, 2.163, 16.588], [0.242, 3.442, 15.783], [5.779, 2.481, 15.053], [8.38, 5.595, 13.692], [8.496, 1.177, 14.779], [3.576, 7.81, 19.115], [1.92, 8.331, 14.712], [0.355, 10.244, 13.889], [2.196, 1.53, 18.084], [5.681, 0.902, 19.316], [4.125, 6.161, 13.34], [3.528, 4.8, 16.827], [6.347, 7.87, 16.863], [0.705, 8.299, 19.56], [9.002, 4.202, 15.874], [0.653, 0.801, 19.182], [3.742, 2.914, 20.962], [9.75, 1.132, 13.333], [9.72, 2.333, 17.224], [0.514, 5.184, 14.868], [1.768, 4.157, 16.83], [6.95, 9.645, 16.846], [4.352, 3.593, 15.567], [0.307, 2.548, 14.164], [6.509, 3.704, 13.846], [9.428, 6.06, 15.384]]}, "run_times": ["melt and quench of 2 cells with the learned potential PET-MAD, 64 runs (172 atoms): 3,466 to 6,627 s each on 4 vCPUs (AMD EPYC, Intel Xeon).", "r²SCAN relaxation, 128 runs (172 atoms): 137 to 808 s each on 16 vCPUs (AMD EPYC, Intel Xeon).", "HSE06 single point, 4 runs (172 atoms): 474 to 618 s each on 16 vCPUs (AMD EPYC)."]}